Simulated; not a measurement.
{"formula": "CsCdPuSe3", "space_group": "Cmcm", "property": "magnetic ordering temperature, exchange couplings and magnons", "method": {"name": "r²SCAN+rVV10 fit to collinear orders' energies, with a classical Monte Carlo", "program": "The DFT code and UppASD 6.0.2", "known_error": "Our tests had too few crystals with such spins to give its error."}, "notes": ["These values belong to the calculated collinear order, which may well not be the real one, and another order would have others.", "The couplings are from the energies of collinear orders, with the relaxed crystal held. 12 runs were made, in cells of up to 24 atoms. The k-meshes have 24 to 81 points.", "The Curie–Weiss temperature is much rougher than an ordering temperature, and can have the wrong sign where couplings compete.", "With the same couplings, quantum spins S would have mean-field and Curie–Weiss temperatures (S + 1)/S times as large as these classical ones.", "The remaining notes are on the crystal's structure and ground state.", "A partly filled 5f shell has several states in r²SCAN, and a calculation can end in one that is up to 0.1 eV per atom above the lowest, with another gap and another ranking of the magnetic orders.", "r²SCAN puts the filled 5f levels of plutonium too high and the empty ones too low, so the real gap may be much wider than r²SCAN's.", "r²SCAN+rVV10 can choose the wrong magnetic order, or give one to a crystal that really has none."], "caution": "Some of these results are doubtful; see the notes after them.", "values": {"curie_temperature_K": null}, "structure": {"cell": {"a": 4.336, "b": 15.725, "c": 11.283}, "sites": [["Cs", "4c", 0, 0.257, 0.25], ["Cd", "4c", 0, 0.5413, 0.25], ["Pu", "4a", 0, 0, 0], ["Se", "4c", 0, 0.9393, 0.25], ["Se", "8f", 0, 0.3778, 0.5489]], "relaxed_in": "r²SCAN+rVV10", "starting_structure": "a calculated one from the Open Quantum Materials Database"}, "ground_state": {"method": "r²SCAN+rVV10", "program": "dft", "energy_above_hull_meV_per_atom": 0, "magnetic_order": "ferromagnetic", "kind_of_order_is_decided_in_this_method": false}, "notes_on_the_results": {"notes": ["The fit is too poor for any of the figures below to be given as a value. Such a misfit comes from couplings of more than two spins, from orbitals that are filled differently in different orders, or from longer couplings than could be fitted.", "They are fitted to E = −Σ J e·e over pairs of unit vectors, so a positive J favours parallel spins. There are 4 couplings, out to 8.2 Å, which take in those of longer bonds. Of the couplings, 2 are too small to tell from none, and taken as none. The model lacks a coupling between spins two steps apart along a row of neighbours, at 8.7 Å, which no order in a merely doubled cell can show. The fit misses the energies by 4.0 meV per spin, where those energies span 32 meV per spin. The spins are Pu 5.0 μB, by the orders' net moments. Spin–orbit coupling is left out, and the functional describes the f moments of Pu badly, so what follows may be far from the truth.", "The chief couplings in meV, each with the first atom's number of such neighbours: Pu–Pu +9.6 (2 at 5.64 Å), +2.1 (4 at 7.12 Å).", "All of one atom's couplings add up to: Pu +27.7 meV.", "In the model this order is stable against every small turn, so no spiral, canting or other order lies lower.", "In a classical Monte Carlo (UppASD) it orders at 47 K, against 107 K in mean field. In one direction its order has next to no stiffness, since its layers or chains are hardly coupled or since couplings cancel, and a lone layer or chain of such spins never quite orders. So the Monte Carlo's figure is only an estimate: the temperature at which the order spreads across the finite sample that was simulated, or across one of its layers. Whether and where the real crystal orders would depend on its anisotropy and on quantum fluctuations, which are left out. The Curie–Weiss temperature is +107 K for these classical spins.", "Magnons, by UppASD's linear spin-wave theory without anisotropy: their band is 22 meV wide, and some spins twist almost freely, at least in one direction, so no stiffness is given for the long waves.", "The remaining notes are on the crystal's structure and ground state.", "The ground state's moments on plutonium are the spins alone, without the orbital moments that spin–orbit coupling brings. The real moments on plutonium, and their order, may be quite different, or they may vanish.", "The magnetic order is undecided, since the lowest states are too close to rank with confidence."]}, "run_times": {"this_property": ["r²SCAN+rVV10 single point, 12 runs (spin-polarised): from 71 s (12 atoms, 81 k-points) to 6.9 min (24 atoms, 32 k-points) on 16 vCPUs (Intel Xeon), summing to 38 min.", "UppASD, classical Heisenberg Monte Carlo temperature scan with the model's ground state and spin waves (2 spins and 6 couplings per cell, supercells of some thousands of spins): 30 s on 16 vCPUs (AMD EPYC).", "Together these used 10 vCPU-hours."]}}